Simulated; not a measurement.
{"formula": "Na3Ba3AsP2", "space_group": "P-62m", "property": "effective masses", "method": {"name": "r²SCAN+rVV10 without spin–orbit coupling or phonons, as the bare bands' conductivity masses, averaged over each edge's carriers at 300 K", "program": "The DFT code and BoltzTraP2 26.3.1", "known_error": "In our tests against HSE06 with spin–orbit coupling, r²SCAN's mean masses were 8% off for the electrons of 12 semiconductors and 13% off for the holes of nine, which were mostly too light."}, "notes": ["A carrier's mass is the harmonic mean over directions.", "The distance to the next band is the least at one k-point, among the states within 0.1 eV of the edge.", "The remaining notes are on the crystal's structure and ground state.", "The gap in r²SCAN+rVV10 is typically 20 to 30% too narrow, by our tests."], "values": {"electron_mass_mₑ": 0.41, "electron_masses_by_direction_mₑ": {"in the ab plane": 0.67, "along c": 0.23}, "electron_density_of_states_mass_mₑ": 0.42, "effective_density_of_conduction_states_at_300_K_per_cm3": 6.8e+18, "conduction_bottom_at": "Γ", "distance_to_the_next_conduction_band_eV": 0.4, "hole_mass_mₑ": 0.44, "hole_masses_by_direction_mₑ": {"in the ab plane": 0.96, "along c": 0.21}, "hole_density_of_states_mass_mₑ": 0.54, "effective_density_of_valence_states_at_300_K_per_cm3": 9.9e+18, "valence_top_at": "Γ", "distance_to_the_next_valence_band_eV": 0.24}, "structure": {"cell": {"a": 7.949, "c": 4.699}, "sites": [["Na", "3f", 0.2443, 0, 0], ["Ba", "3g", 0.5809, 0, 0.5], ["As", "1b", 0, 0, 0.5], ["P", "2c", "1/3", "2/3", 0]], "relaxed_in": "r²SCAN+rVV10", "starting_structure": "a calculated one from the Open Quantum Materials Database"}, "ground_state": {"method": "r²SCAN+rVV10", "program": "dft", "energy_above_hull_meV_per_atom": 0, "magnetic_order": "none"}, "run_times": {"this_property": ["r²SCAN+rVV10 single point with band energies, 3 runs (9 atoms, 45 k-points): from 15 s (bands at 49 k-points) to 23 s (bands at 54 k-points) on 4 vCPUs (Intel Xeon), summing to 55 s.", "r²SCAN+rVV10 single point with band energies, 3 runs (9 atoms, 45 k-points): from 10 s (bands at 79 k-points) to 17 s (bands at 320 k-points) on 16 vCPUs (Intel Xeon), summing to 38 s.", "BoltzTraP2, band interpolation and Boltzmann transport (9 atoms, 6 bands, 180 irreducible k-points): 10 s on 4 vCPUs (AMD EPYC).", "Together these used 14 vCPU-minutes."]}}